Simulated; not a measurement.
{"formula": "Y2CoP", "space_group": "P2_1/m", "property": "electric field gradients and quadrupole couplings", "method": {"name": "r²SCAN", "program": "dft", "known_error": "In our tests on 74 crystals, none a known magnet or with a U, 83 quadrupole couplings lay typically 10% from the measured ones, but small ones can be far off, and in four salts with nearly degenerate d orbitals Fe's Mössbauer splittings were mostly 1.6 to 3 times too large."}, "notes": ["The gradients are for atoms at rest. Vzz is the tensor's principal value of largest size. A coupling is the size of eQVzz/h, for the isotope's tabulated quadrupole moment Q (Stone, IAEA, INDC(NDS)-0833, 2021). A site's number counts its element's sites in the structure's order.", "The gradients are those of the magnetic state, whose order, uneven filling of the orbitals or slight distortion can give a site a gradient or an asymmetry that the structure's symmetry forbids. Where it makes a site's atoms differ, the largest is given. An NQR line leaves out the hyperfine field of that order, which would split it.", "The remaining notes are on the crystal's structure and ground state.", "r²SCAN puts the magnetic metals Cr, Fe and Co too low in energy beside many of their compounds, so one that has been made can seem unstable, most of all where that element is among its competing phases.", "r²SCAN can give a metal moments that are too large, or that the real one lacks, and can choose the wrong order."], "caution": "Some of these results are doubtful; see the notes after them.", "structure": {"cell": {"a": 5.616, "b": 3.839, "c": 8.201, "beta": 111.3}, "sites": [["Y", "2e", 0.2234, 0.25, 0.4229], ["Y", "2e", 0.2228, 0.25, 0.934], ["Co", "2e", 0.6317, 0.25, 0.7782], ["P", "2e", 0.6494, 0.25, 0.2917]], "relaxed_in": "r²SCAN", "starting_structure": "a calculated one from the Alexandria database"}, "values": {"sites": {"Y1": {"Vzz_1e21_V_per_m2": 3.21, "asymmetry": 0.52}, "Y2": {"Vzz_1e21_V_per_m2": -2.69, "asymmetry": 0.04}, "Co": {"Vzz_1e21_V_per_m2": -3.59, "asymmetry": 0.63, "Vzz_axis": "at 53° to its shortest bond (to P)", "isotope": "59Co", "quadrupole_coupling_size_MHz": 36.4, "highest_NQR_line_MHz": 7.48}, "P": {"Vzz_1e21_V_per_m2": 0.84, "asymmetry": 0.5}}}, "ground_state": {"method": "r²SCAN", "program": "dft", "energy_above_hull_meV_per_atom": 140, "magnetic_order": "antiferromagnetic"}, "notes_on_the_results": {"notes": ["By Löwdin's projections, Co's d orbitals hold 7.82 electrons, and dxy + dx²−y² − (dxz + dyz)/2 − dz² is −0.01, with z along the axis of Vzz. These counts move charge from anions to cations, so they compare only between sites with like neighbours, and to about 0.03 electron. A positive imbalance makes Vzz more positive, but uneven p orbitals, which aren't counted, often outweigh it.", "At Y1, Y2 and P, a coarser mesh of k-points may change the gradient by up to a quarter, or by 0.04 × 10²¹ V/m² where it is small."]}, "run_times": {"this_property": ["r²SCAN single point with electric field gradients, 2 runs (16 atoms, spin-polarised): 91 s (280 k-points) and 4.2 min (576 k-points) on 16 vCPUs (Intel Xeon).", "r²SCAN single point (16 atoms, 270 k-points, spin-polarised): 1.9 min on 16 vCPUs (Intel Xeon).", "Together these used 2.0 vCPU-hours."]}}